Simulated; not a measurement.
{"formula": "La4CoSnBi", "space_group": "Cmcm", "property": "surface energy and work function", "of": {"face": "(1 1 0)", "terminations": ["Sn, with La at 0.22 Å beneath it as cut", "Co, with Bi at 0.93 Å beneath it as cut"]}, "method": {"name": "r²SCAN on a slab", "program": "dft", "known_error": "In our r²SCAN tests, work functions were 0.2 eV too low on average and up to 0.7 (37 faces of 16 crystals), and five elements' mean surface energies within 21% of measurement; compounds' are untested."}, "notes": ["The slab has no spin, so any moment that Co would take up at the face is left out.", "The surface stress is rough: in our test on one face of a metal, it went from 0.8 to 1.9 N/m with the mesh and the thickness.", "The cut breaks 8.8 La–La (3.54 to 4.00 Å), 5.9 La–Bi (3.57 to 3.59 Å), 5.9 La–Sn (3.55 to 3.58 Å) and 4.4 La–Co (2.51 to 3.13 Å) bonds per nm², for the two new faces together.", "The slab's two sides differ, so its energy and stress are their means, and any pair of numbers is in the order of the terminations.", "The slab is bare and stoichiometric. A learned potential (PET-OMat) chose its cut and starting positions, from which r²SCAN relaxed it, with its middle held. A reconstruction may have been missed, and no other thickness was tried.", "The values leave out spin–orbit coupling.", "The remaining notes are on the crystal's structure and ground state.", "r²SCAN puts the magnetic metals Cr, Fe and Co too low in energy beside many of their compounds, so one that has been made can seem unstable, most of all where that element is among its competing phases."], "structure": {"cell": {"a": 7.086, "b": 17.838, "c": 7.092}, "sites": [["La", "4c", 0, 0.0753, 0.25], ["La", "4c", 0, 0.4197, 0.25], ["La", "8d", 0.25, 0.25, 0], ["Co", "4c", 0, 0.2508, 0.25], ["Sn", "4c", 0, 0.8906, 0.25], ["Bi", "4c", 0, 0.6075, 0.25]], "relaxed_in": "r²SCAN", "starting_structure": "a calculated one from the Alexandria database", "slab": {"atoms": 28, "thickness_A": 13.2, "surface_cell": {"a": 7.09, "b": 9.6, "gamma": 90.0}}}, "values": {"mean_surface_energy_J_per_m2": 0.79, "work_function_eV": [3.1, 3.49], "mean_tensile_surface_stress_averaged_over_directions_N_per_m": 0.5, "outer_atoms_move_out_from_slab_middle_A": [{"Sn": -0.24}, {"Co": -0.21}]}, "ground_state": {"method": "r²SCAN", "program": "dft", "energy_above_hull_meV_per_atom": 14, "magnetic_order": "none"}, "notes_on_the_results": {"notes": ["Another cut of this face gives 0.78 J/m², as the mean of its two sides."]}, "run_times": {"this_property": ["The learned potential PET-OMat, first guess at the structure, which DFT may not use (14 atoms): 11 s on 4 vCPUs (AMD EPYC).", "The learned potential PET-OMat, screening and relaxations of candidate slabs, 4 runs: from 39 s (at most 112 atoms, 1 face) to 3.0 min (at most 112 atoms, 13 faces) on 16 vCPUs (Intel Xeon), summing to 5.9 min.", "r²SCAN relaxation in a fixed cell, 5 runs (cell with vacuum): from 95 s (28 atoms, 36 k-points, 5 steps) to 11 min (56 atoms, 12 k-points, 8 steps) on 16 vCPUs (Intel Xeon), summing to 27 min.", "r²SCAN single point, 9 runs: from 76 s (28 atoms, 64 k-points, cell with vacuum) to 6.6 min (56 atoms, 24 k-points, cell with vacuum) on 16 vCPUs (Intel Xeon), summing to 23 min.", "Together these used 15 vCPU-hours.", "These runs were for 5 cuts of its faces together."]}}